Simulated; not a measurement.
{"fragment": "CH2N", "formula": "CH2N", "face": "TiN(100)", "about": "Part of a network of reactions for the thermal atomic layer deposition of TiN on itself. The slab was cut from the crystal at rev-vdW-DF2's lattice (a = 4.230 Å), and is 6.4 Å thick, with its lowest 50% of atoms held and N and Ti outermost. In rev-vdW-DF2 it had the lowest surface energy of 6 endings with the film's own formula, of 6 low-index faces that aren't polar, each in its smallest cell. In rev-vdW-DF2's tests of this slab with Cl, CO and an adatom, a finer k-mesh than the energies' moved an energy of adsorption by up to 0.03 eV (1.4%), a wider cell (where the site was the same) by 0.010 eV (0.5%), and more held layers by 0.12 eV (6.2%), where the percentages are of those energies' mean size. Its low work function can bring the program's warning of density in the vacuum, but 7.5 Å more vacuum moved the energies of NH₃, NH₂ and Br by under 0.001 eV (0.1% of their binding). Vibrations are taken on a rigid slab, so by the reduced mass the stretch of a bond to one of its N, other than H's, can be a quarter or more too low.", "method": "Plane-wave PAW DFT. rev-vdW-DF2 made the structures and vibrations, from starts that learned potentials proposed, and r²SCAN+rVV10, optB88-vdW and RPBE are single points on those structures. optB88-vdW is close kin to rev-vdW-DF2, so their agreement shows little, and RPBE has no dispersion, so it binds large fragments too weakly. A star marks what is adsorbed. Each fragment is alone in its cell on a clean face, where a film that grows is crowded and rough. Energies are electronic, with no zero-point energy unless they say so. The slab is Ti48N48, with its lowest 48 atoms held, in a cell of 1.07 nm² by 25 Å, with a dipole correction. Its k-mesh is 2×2 shifted for structures and 3×3 for energies, which are extrapolated from a Gaussian smearing of 0.2 eV. Each energy had a search for lower electronic states. rev-vdW-DF2's also tested for a magnet, and the other methods have spin only where it found one. Free molecules and solids were relaxed in rev-vdW-DF2 too, in cells and meshes of their own, and each method has one cutoff for them and the slab. Atoms count as bonded within 1.22 times the sum of their covalent radii plus 0.1 Å, and hollows of different stacking aren't told apart. Wavenumbers are with the slab held still, so by the reduced mass the stretch of a bond to one of its atoms is too low, by up to about half where that atom is much the lighter.", "search": "The learned potential PET-MAD relaxed 40 starts, which were made by docking it at random sites. It then tried 16 changes to the lowest. Another learned potential relaxed 96 more starts. DFT relaxed 5 of the proposed structures.", "known_errors": ["Against 9 binding energies of H, O and small molecules on Ru, Rh and Ir, derived from measurements, the mean absolute error was 0.33 eV (29% of the mean size) in rev-vdW-DF2, 0.49 (43%) in r²SCAN+rVV10, 0.33 (29%) in optB88-vdW and 0.29 (25%) in RPBE. In rev-vdW-DF2, all of them were too strong. RPBE's error is mostly that of NH₃ and two alkanes, which it binds too weakly or not at all. In rev-vdW-DF2, 7 differences between them of over 0.2 eV (0.61 on average) were 25% off, and 100% had the right sign. So rev-vdW-DF2 missed our pass mark (0.2 eV and 25%, with differences under 50% off and 85% right in sign). Trends between faces are barely tested. No measured case had a halogen, a precursor or a large ligand, or was on Mo or a compound.", "A random 75 early fragments were searched again, about three times as hard and from another seed. In rev-vdW-DF2 that found a state over 0.1 eV lower (3% of a mean formation energy) in 6 of them, by at most 0.8 eV. The larger ones among them had had about 50 to 65 starts on PET-MAD, where later ones have 112."], "formation_energy_eV": {"reaction": "CH4(g) + NH3(g) → CH2N* + 2.5 H2(g)", "rev-vdW-DF2": 1.84, "r²SCAN+rVV10": 1.96, "optB88-vdW": 1.66, "RPBE": 2.28, "range": "0.62 eV, 32% of their mean size (0.30 eV without RPBE)", "signs": "agree"}, "in_rev-vdW-DF2": {"bonded": "N to 1 Ti", "bonds_to_the_slab_Å": {"N4–Ti(s)": [1.94]}, "own_bonds_Å": {"C1–H2": 1.12, "C1–H3": 1.11, "C1–N4": 1.26}, "bader_charge_e": -0.56, "bader_charges_e": {"C1": 0.71, "H2": -0.01, "H3": 0.01, "N4": -1.27}, "work_function_eV": {"clean": 3.17, "with_it": 3.36}, "d_band_centre_of_the_bonded_atoms_when_clean_eV": 0.79, "largest_move_of_a_slab_atom_Å": 0.29, "wavenumbers_cm-1": "61 67 188 221 330 390 993 1107 1428 1656 2739 2861", "poses_and_their_eV_above_it_on_the_structures_mesh": [["N to 1 Ti", 0.0], ["N to 2 Ti", 0.21]], "structure_Å": "C1 0.00 0.00 3.07; H2 -0.22 1.09 2.97; H3 0.07 -0.37 4.11; N4 0.15 -0.74 2.07; Ti(s) 0.18 -0.92 0.14"}, "run_times": ["a search for a fragment's poses with the learned potential PET-MAD (100 atoms): 151 s on 16 vCPUs (AMD EPYC).", "relaxations with a learned potential, and not DFT (100 atoms): 12 s on one shared H100.", "rev-vdW-DF2 relaxation of a slab, 6 runs (96 to 100 atoms): 72 to 453 s each on 16 vCPUs (AMD EPYC, Intel Xeon).", "rev-vdW-DF2 single point on a slab, with a search for lower electronic states, 3 runs (96 to 100 atoms): 53 to 346 s each on 16 vCPUs (AMD EPYC, Intel Xeon).", "r²SCAN+rVV10 single point on a slab, with a search for lower electronic states, 2 runs (96 to 100 atoms): 141 to 288 s each on 16 vCPUs (AMD EPYC, Intel Xeon).", "optB88-vdW single point on a slab, with a search for lower electronic states, 2 runs (96 to 100 atoms): 53 to 145 s each on 16 vCPUs (AMD EPYC, Intel Xeon).", "RPBE single point on a slab, with a search for lower electronic states, 2 runs (96 to 100 atoms): 125 to 168 s each on 16 vCPUs (Intel Xeon).", "rev-vdW-DF2 force constants of an adsorbate by finite differences in the DFT code (100 atoms): 369 s on 16 vCPUs (AMD EPYC)."]}